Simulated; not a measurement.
{"material": "amorphous SiO₂/largely crystalline HfO₂ with an oxide layer of 50% Li and 50% P", "family": "dipole layers between amorphous silica and largely crystalline hafnia", "design": {"dopant": "Li", "codopant": "P", "share": 50}, "added_cations_1e14_per_cm2": {"Li": 3.63, "P": 3.63}, "method": "Learned potentials made this structure. NEP89 quenched the two films, and PET-MAD relaxed them, and then, with every mass set to 25 u, melted the middle of the stack at 5000 K, held it at 3200 K for 4.5 ps, cooled it to 1400 K in 9 ps and then to 100 K, and relaxed it. r²SCAN at 500 eV (PAW, Γ point, dipole correction) then relaxed it for up to 12 steps, towards 0.12 eV/Å. Atoms tagged 0 stayed where the potentials put them, and those tagged 2 moved as one body. The undoped stacks' and crystalline oxides' values were calculated beforehand in the DFT code, with the same PAW files. A threshold shift is the vacuum step of a blank, which is the same stack with a layer of HfO₂, less this stack's. In trials with P alone, no chain of bonds joined the silica to the hafnia in 3 of 16 cells. The shift of such a cell is that of two separate faces with the oxide between them, and not of a bonded gate stack.", "check_against_measurements": "This method missed its check: for six elements, differences between mean shifts were 0.32 V off, where 0.25 was allowed and predicting no change gives 0.44. That supports a large change's direction, and not its size. The other quantities are unchecked. No measured shift was compared for Li. No measured shift was compared for P.", "limits": "There is no silicon channel, gate metal or fixed charge, and the layer was put at the interface by hand. The potentials have no explicit long-range electrostatics. PET-MAD's energies favour large dipoles more than r²SCAN's do, so it probably exaggerates differences between layers. The slab's free faces can set its gap. The melt's height is fixed by an assumed volume for each oxide, which the added thickness mostly repeats.", "note": "This is one small glass. Its step scatters from glass to glass by 0.6 to 1.2 V, depending on the layer, so only the mean of many is a prediction. A state's shares are as the DFT code divides it among the atoms, and another division would give other shares.", "zero_of_the_shifts": "The blank only adds HfO₂ to HfO₂, which should shift nothing, yet its vacuum step lies 0.26 ± 0.05 V from that of the stack with no layer, for an unknown cause. So the zero of these shifts is unsure by about that much, and those from the blank were mostly more negative than the measured ones.", "threshold_shift_of_all_cells_V": {"mean": -0.717, "standard_error": 0.1, "cells": 127, "mean_from_the_stack_with_no_layer": -0.445}, "r2SCAN": {"vacuum_step_hafnia_less_silica_eV": -1.056, "slab_gap_eV": 4.381, "highest_filled_state_shares": {"O": 0.94, "Si": 0.0, "Hf": 0.06, "Li": 0.0, "P": 0.0}, "lowest_empty_state_shares": {"O": 0.4, "Si": 0.0, "Hf": 0.6, "Li": 0.0, "P": 0.0}, "threshold_shift_V": -0.805, "largest_force_left_eV_per_angstrom": 0.118, "dopants": {"Li": {"effective_coordination_number": 3.0, "oxygen_bond_angstrom": 1.998, "share_of_its_oxygens_on_Si": 0.17, "share_of_its_oxygens_on_Hf": 0.75}, "P": {"effective_coordination_number": 3.94, "oxygen_bond_angstrom": 1.536, "share_of_its_oxygens_on_Si": 0.07, "share_of_its_oxygens_on_Hf": 0.8}}, "Si_O_Si_bridges": 47, "oxygens_on_one_Si": 2, "O_O_bonds": 0}, "structure_from_the_learned_potentials": {"cell_angstrom": [10.5, 10.5, 29.0], "elements": "O O O O Si O Si O O O O O Si O O Si Si Si O Si Si O O O Si O Si O O Si O O O Si O O O O O Si Si O O Si O O O O O Si Si O O O O O O Si Si O Si O O O Si Si O O Si O O Si O Hf Hf O O O O O O O O O O O O Hf O O Hf Hf O O O Hf Hf O O Hf O Hf Hf O Hf Hf Hf Hf O O Hf O Hf O O O O O O O O O O Hf O O O O Hf Hf Hf Hf O O O O Hf O Hf O O Hf O O Li P Li O O P P O O O O O P O O Li O Li O O", "tags": "01001111001000010100011011110001001000001110110010001011111100011010110121211222221112211222122211121112112111222212111121112122211212222221211111111111111111111111", "positions_angstrom": [[7.958, 3.794, 7.738], [6.085, 8.49, 10.153], [5.118, 6.359, 5.438], [9.864, 5.05, 6.187], [2.878, 9.749, 9.607], [0.771, 2.834, 9.872], [3.358, 4.589, 11.132], [6.291, 10.096, 12.169], [9.252, 0.925, 7.89], [0.346, 1.408, 5.756], [4.87, 4.178, 11.759], [6.62, 9.999, 7.752], [1.799, 3.466, 8.701], [5.679, 4.941, 7.527], [5.818, 0.955, 5.579], [0.25, 7.691, 12.106], [1.825, 1.175, 6.434], [5.999, 8.529, 11.793], [1.164, 7.209, 6.645], [4.845, 2.131, 6.13], [5.746, 4.946, 5.894], [6.459, 3.686, 9.796], [6.724, 2.259, 11.947], [1.703, 10.051, 6.44], [0.898, 1.342, 10.5], [4.592, 7.955, 12.414], [8.104, 6.357, 11.87], [7.455, 4.862, 12.005], [5.318, 7.782, 7.768], [0.31, 5.913, 7.219], [3.46, 8.271, 6.093], [2.436, 4.3, 12.391], [8.858, 8.914, 8.919], [5.643, 9.071, 8.701], [2.814, 8.879, 10.941], [2.117, 8.838, 8.518], [7.311, 4.863, 5.429], [4.976, 3.59, 5.378], [1.847, 2.175, 7.722], [2.095, 8.552, 6.92], [9.404, 7.493, 9.478], [10.438, 9.166, 12.67], [7.696, 0.552, 10.112], [9.296, 1.217, 6.26], [9.193, 7.406, 16.165], [3.083, 3.894, 9.646], [4.357, 10.012, 9.019], [9.771, 6.56, 8.244], [8.291, 6.648, 10.288], [6.4, 3.652, 8.211], [5.002, 7.804, 6.168], [8.697, 2.614, 5.684], [0.162, 7.72, 10.484], [8.28, 0.032, 5.71], [10.264, 0.266, 10.079], [8.675, 0.637, 12.577], [3.433, 6.21, 10.83], [8.944, 0.025, 9.191], [7.33, 0.768, 11.692], [1.761, 7.243, 12.582], [6.719, 10.214, 6.115], [3.318, 1.574, 5.856], [5.481, 2.404, 7.64], [0.742, 1.253, 12.125], [10.207, 0.25, 12.887], [8.514, 4.124, 6.242], [2.296, 0.698, 9.992], [6.064, 8.851, 5.49], [6.4, 3.758, 11.393], [7.129, 7.535, 12.414], [1.253, 4.799, 7.951], [3.164, 7.527, 11.726], [6.246, 2.404, 21.798], [8.65, 9.028, 19.452], [7.711, 2.402, 23.191], [9.368, 2.624, 15.166], [10.45, 4.201, 19.949], [0.993, 5.904, 21.802], [0.993, 9.409, 21.798], [0.996, 2.407, 21.808], [8.969, 9.417, 21.601], [3.757, 7.658, 23.557], [9.978, 9.373, 18.088], [9.414, 3.179, 17.849], [10.105, 5.176, 15.446], [6.563, 4.15, 23.62], [3.72, 9.418, 21.602], [0.837, 0.18, 18.459], [5.05, 4.171, 19.993], [3.755, 4.156, 23.568], [5.133, 7.652, 22.092], [7.716, 5.901, 23.19], [4.532, 2.799, 17.569], [1.318, 7.657, 23.61], [8.971, 2.405, 21.609], [5.127, 0.654, 22.09], [3.654, 4.859, 16.9], [7.42, 8.59, 17.907], [6.424, 8.789, 15.599], [10.377, 0.657, 22.093], [4.695, 0.79, 19.948], [6.243, 5.782, 19.324], [4.188, 9.372, 19.352], [6.568, 7.652, 23.616], [0.987, 3.631, 18.091], [6.821, 10.247, 16.98], [7.716, 9.406, 23.187], [3.81, 2.612, 19.511], [1.962, 2.011, 18.846], [1.945, 3.961, 16.432], [2.465, 5.904, 23.187], [6.243, 9.404, 21.802], [2.464, 2.406, 23.196], [9.003, 4.156, 23.564], [1.074, 7.189, 15.643], [1.311, 0.654, 23.62], [3.277, 5.997, 15.092], [2.769, 4.471, 18.815], [7.649, 0.676, 18.874], [5.418, 1.132, 15.794], [9.002, 0.654, 23.566], [10.118, 7.608, 20.0], [8.017, 5.624, 17.745], [9.253, 5.825, 19.445], [6.56, 0.654, 23.616], [2.327, 9.505, 18.891], [3.753, 0.657, 23.564], [1.315, 4.158, 23.622], [10.38, 7.657, 22.089], [8.552, 2.383, 19.508], [7.089, 7.073, 16.382], [10.379, 4.154, 22.096], [7.653, 7.13, 19.828], [8.97, 5.907, 21.605], [9.007, 7.658, 23.558], [3.723, 5.902, 21.604], [2.464, 9.409, 23.186], [3.72, 2.409, 21.61], [5.128, 4.151, 22.096], [7.302, 5.484, 15.203], [6.244, 5.9, 21.805], [8.371, 4.166, 16.185], [4.926, 7.513, 19.912], [10.135, 0.854, 19.937], [2.914, 6.044, 19.905], [9.776, 1.233, 15.646], [4.566, 9.566, 15.669], [9.606, 6.575, 12.57], [7.684, 4.234, 19.787], [5.383, 2.568, 16.26], [2.68, 7.224, 15.852], [5.481, 5.958, 17.452], [0.168, 5.925, 17.729], [0.38, 1.271, 16.736], [6.818, 2.944, 16.661], [2.905, 6.806, 17.316], [10.347, 6.439, 16.281], [4.722, 3.625, 15.358], [8.548, 0.453, 16.065], [1.136, 4.864, 13.58], [3.103, 8.561, 15.398], [3.923, 4.349, 13.714], [4.973, 9.818, 17.65], [10.483, 0.494, 14.473]]}, "structure_after_r2SCAN": {"cell_angstrom": [10.5, 10.5, 29.0], "elements": "O O O O Si O Si O O O O O Si O O Si Si Si O Si Si O O O Si O Si O O Si O O O Si O O O O O Si Si O O Si O O O O O Si Si O O O O O O Si Si O Si O O O Si Si O O Si O O Si O Hf Hf O O O O O O O O O O O O Hf O O Hf Hf O O O Hf Hf O O Hf O Hf Hf O Hf Hf Hf Hf O O Hf O Hf O O O O O O O O O O Hf O O O O Hf Hf Hf Hf O O O O Hf O Hf O O Hf O O Li P Li O O P P O O O O O P O O Li O Li O O", "tags": "01001111001000010100011011110001001000001110110010001011111100011010110121211222221112211222122211121112112111222212111121112122211212222221211111111111111111111111", "positions_angstrom": [[7.958, 3.794, 7.738], [6.095, 8.502, 10.148], [5.118, 6.359, 5.438], [9.864, 5.05, 6.187], [2.882, 9.751, 9.603], [0.755, 2.834, 9.85], [3.349, 4.585, 11.134], [6.313, 10.102, 12.168], [9.252, 0.925, 7.89], [0.346, 1.408, 5.756], [4.888, 4.203, 11.721], [6.62, 9.999, 7.752], [1.799, 3.466, 8.701], [5.679, 4.941, 7.527], [5.818, 0.955, 5.579], [0.262, 7.656, 12.091], [1.825, 1.175, 6.434], [6.007, 8.539, 11.787], [1.164, 7.209, 6.645], [4.845, 2.131, 6.13], [5.746, 4.946, 5.894], [6.469, 3.656, 9.789], [6.743, 2.264, 11.956], [1.703, 10.051, 6.44], [0.911, 1.342, 10.468], [4.598, 7.968, 12.396], [8.105, 6.36, 11.869], [7.469, 4.858, 11.98], [5.318, 7.782, 7.768], [0.31, 5.913, 7.219], [3.46, 8.271, 6.093], [2.469, 4.254, 12.409], [8.858, 8.914, 8.919], [5.643, 9.071, 8.701], [2.826, 8.893, 10.936], [2.117, 8.838, 8.518], [7.311, 4.863, 5.429], [4.976, 3.59, 5.378], [1.847, 2.175, 7.722], [2.095, 8.552, 6.92], [9.403, 7.489, 9.481], [10.433, 9.149, 12.611], [7.721, 0.56, 10.12], [9.296, 1.217, 6.26], [9.376, 7.457, 15.928], [3.076, 3.889, 9.644], [4.357, 10.012, 9.019], [9.771, 6.56, 8.244], [8.277, 6.659, 10.282], [6.4, 3.652, 8.211], [5.002, 7.804, 6.168], [8.697, 2.614, 5.684], [0.179, 7.684, 10.464], [8.28, 0.032, 5.71], [10.291, 0.251, 10.053], [8.713, 0.65, 12.573], [3.419, 6.207, 10.83], [8.952, 0.021, 9.192], [7.353, 0.775, 11.703], [1.777, 7.272, 12.567], [6.719, 10.214, 6.115], [3.318, 1.574, 5.856], [5.481, 2.404, 7.64], [0.777, 1.247, 12.086], [10.248, 0.226, 12.831], [8.514, 4.124, 6.242], [2.31, 0.712, 9.954], [6.064, 8.851, 5.49], [6.413, 3.757, 11.384], [7.124, 7.537, 12.404], [1.253, 4.799, 7.951], [3.165, 7.534, 11.72], [6.444, 2.41, 21.52], [8.88, 9.013, 19.186], [7.909, 2.407, 22.913], [9.652, 2.73, 14.893], [10.62, 4.151, 19.661], [1.191, 5.91, 21.523], [1.191, 9.414, 21.52], [1.194, 2.413, 21.53], [9.167, 9.423, 21.322], [3.955, 7.664, 23.279], [10.178, 9.416, 17.796], [9.57, 3.278, 17.561], [10.305, 5.248, 15.188], [6.761, 4.155, 23.342], [3.918, 9.424, 21.323], [1.049, 0.191, 18.208], [5.225, 4.196, 19.705], [3.953, 4.162, 23.29], [5.331, 7.658, 21.813], [7.914, 5.907, 22.912], [4.744, 2.833, 17.292], [1.516, 7.662, 23.332], [9.169, 2.411, 21.33], [5.325, 0.66, 21.812], [3.849, 4.907, 16.652], [7.592, 8.662, 17.673], [6.629, 8.887, 15.354], [10.575, 0.663, 21.815], [4.891, 0.8, 19.681], [6.44, 5.801, 19.053], [4.379, 9.387, 19.089], [6.766, 7.658, 23.338], [1.179, 3.593, 17.753], [6.99, 10.326, 16.774], [7.914, 9.411, 22.909], [4.013, 2.609, 19.234], [2.184, 2.012, 18.564], [2.124, 4.002, 16.084], [2.663, 5.91, 22.909], [6.441, 9.409, 21.523], [2.662, 2.411, 22.917], [9.201, 4.162, 23.286], [1.266, 7.273, 15.456], [1.51, 0.66, 23.341], [3.494, 6.11, 14.9], [2.941, 4.47, 18.499], [7.811, 0.776, 18.625], [5.59, 1.185, 15.498], [9.2, 0.659, 23.287], [10.322, 7.606, 19.713], [8.18, 5.667, 17.475], [9.459, 5.812, 19.165], [6.758, 0.66, 23.338], [2.518, 9.506, 18.66], [3.952, 0.663, 23.286], [1.513, 4.164, 23.344], [10.578, 7.663, 21.81], [8.765, 2.444, 19.246], [7.279, 7.166, 16.117], [10.577, 4.159, 21.818], [7.866, 7.141, 19.553], [9.168, 5.913, 21.326], [9.206, 7.664, 23.279], [3.921, 5.908, 21.326], [2.662, 9.414, 22.907], [3.918, 2.415, 21.331], [5.326, 4.156, 21.817], [7.494, 5.587, 14.932], [6.442, 5.906, 21.527], [8.537, 4.251, 15.915], [5.12, 7.515, 19.627], [10.348, 0.858, 19.66], [3.245, 6.087, 19.56], [9.96, 1.354, 15.481], [4.763, 9.691, 15.358], [9.59, 6.591, 12.554], [7.874, 4.263, 19.524], [5.56, 2.618, 15.962], [2.867, 7.304, 15.681], [5.654, 5.984, 17.191], [0.348, 5.958, 17.472], [0.582, 1.442, 16.565], [7.0, 3.013, 16.317], [3.072, 6.843, 17.135], [10.539, 6.502, 16.041], [4.886, 3.678, 15.082], [8.702, 0.673, 15.945], [1.273, 4.294, 13.991], [3.281, 8.656, 15.271], [4.046, 4.446, 13.568], [5.138, 9.898, 17.392], [10.622, 0.463, 14.401]]}, "run_times": ["melt and quench of 2 cells with the learned potential PET-MAD, 64 runs (164 atoms): 2,331 to 5,961 s each on 4 vCPUs (AMD EPYC, Intel Xeon).", "r²SCAN relaxation, 128 runs (164 atoms): 110 to 1,378 s each on 16 vCPUs (AMD EPYC, Intel Xeon).", "HSE06 single point, 4 runs (164 atoms): 411 to 694 s each on 16 vCPUs (AMD EPYC, Intel Xeon)."]}